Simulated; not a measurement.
{"formula": "Mg6ZnIn2", "space_group": "P4_2/mnm", "property": "electric field gradients and quadrupole couplings", "method": {"name": "r²SCAN", "program": "dft", "known_error": "In our tests on 74 crystals, 83 quadrupole couplings of various elements lay typically 10% from the measured ones, and within 25% four times in five, though small ones can be far off."}, "notes": ["The gradients are for atoms at rest. Vzz is the tensor's principal value of largest size. A coupling is the size of eQVzz/h, for the isotope's tabulated quadrupole moment Q (Stone, IAEA, INDC(NDS)-0833, 2021). A site's number counts its element's sites in the structure's order.", "Spin–orbit coupling is left out, which can move the gradients at and beside In. In our tests it moved some heavy elements' by next to nothing, and Bi's in Bi₂Se₃ by over half."], "caution": "Some of these results are doubtful; see the notes after them.", "structure": {"cell": {"a": 9.252, "c": 4.515}, "sites": [["Mg", "4f", 0.3612, 0.3612, 0], ["Mg", "8i", 0.0156, 0.3248, 0], ["Zn", "2a", 0, 0, 0], ["In", "4g", 0.3122, 0.6878, 0]], "relaxed_in": "r²SCAN", "starting_structure": "a calculated one from the Alexandria database"}, "values": {"sites": {"Mg1": {"Vzz_1e21_V_per_m2": -0.25, "asymmetry": 0.33, "isotope": "25Mg", "quadrupole_coupling_size_MHz": 1.19, "highest_NQR_line_MHz": 0.351}, "Mg2": {"Vzz_1e21_V_per_m2": -0.1, "asymmetry": 0.42, "isotope": "25Mg", "quadrupole_coupling_size_MHz": 0.462, "highest_NQR_line_MHz": 0.134}, "Zn": {"Vzz_1e21_V_per_m2": -1.64, "asymmetry": 0.9, "isotope": "67Zn", "quadrupole_coupling_size_MHz": 4.83, "highest_NQR_line_MHz": 1.3}, "In": {"Vzz_1e21_V_per_m2": 3.03, "asymmetry": 0.12, "Vzz_axis": "at right angles to c", "isotope": "115In", "quadrupole_coupling_size_MHz": 56.5, "highest_NQR_line_MHz": 9.41}}}, "ground_state": {"method": "r²SCAN", "program": "dft", "energy_above_hull_meV_per_atom": 48, "magnetic_order": "none"}, "notes_on_the_results": {"notes": ["At In, a coarser mesh of k-points changes the gradient by 7%.", "Among the atoms of In, Vzz lies along 2 different directions.", "By Löwdin's projections, In's p orbital along the axis of Vzz holds 1.21 electrons, and the two across it 1.24 each on average. These counts move charge from anions to cations, so they compare only between sites with like neighbours, and to about 0.03 electron. In our tests an imbalance of under 0.2 electron followed the gradient poorly.", "At Mg1, Mg2 and Zn, a coarser mesh of k-points may change the gradient by up to a quarter, or by 0.04 × 10²¹ V/m² where it is small.", "Where the asymmetry is near 1, Vzz's sign and axis say little.", "The remaining notes are on the crystal's structure and ground state.", "Another structure of this formula, one from Alexandria in space group P-62m, lies 39 meV per atom below the crystal."]}, "run_times": {"this_property": ["r²SCAN single point with electric field gradients (18 atoms, 504 k-points): 22 s on 16 vCPUs (Intel Xeon).", "r²SCAN single point with electric field gradients (18 atoms, 224 k-points): 52 s on 4 vCPUs (Intel Xeon).", "r²SCAN single point (18 atoms, 224 k-points): 72 s on 4 vCPUs (Intel Xeon).", "Together these used 14 vCPU-minutes."]}}